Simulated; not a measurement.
{"fragment": "SiH3OC(CH3)(CHC(CH3)(O))", "formula": "SiC5H10O2", "face": "Mo(321)", "about": "Part of a network of reactions for the thermal atomic layer deposition of Mo on itself. The slab was cut from the crystal at rev-vdW-DF2's lattice (a = 3.149 Å), and is 8.2 Å thick, with its lowest 45% of atoms held. It has narrow (110) terraces, between close-packed steps. In rev-vdW-DF2's tests of this slab with Cl, CO and an adatom, a finer k-mesh than the energies' moved an energy of adsorption by up to 0.02 eV (0.9%), a wider cell (where the site was the same) by 0.010 eV (0.5%), and more held layers by 0.007 eV (0.4%), where the percentages are of those energies' mean size.", "method": "Plane-wave PAW DFT. rev-vdW-DF2 made the structures and vibrations, from starts that learned potentials proposed, and r²SCAN+rVV10, optB88-vdW and RPBE are single points on those structures. optB88-vdW is close kin to rev-vdW-DF2, so their agreement shows little, and RPBE has no dispersion, so it binds large fragments too weakly. A star marks what is adsorbed. Each fragment is alone in its cell on a clean face, where a film that grows is crowded and rough. Energies are electronic, with no zero-point energy unless they say so. The slab is Mo66, with its lowest 30 atoms held, in a cell of 1.11 nm² by 25 Å, with a dipole correction. Its k-mesh is 2×2 shifted for structures and 3×3 for energies, which are extrapolated from a Gaussian smearing of 0.2 eV. Each energy had a search for lower electronic states. rev-vdW-DF2's also tested for a magnet, and the other methods have spin only where it found one. Free molecules and solids were relaxed in rev-vdW-DF2 too, in cells and meshes of their own, and each method has one cutoff for them and the slab. Atoms count as bonded within 1.22 times the sum of their covalent radii plus 0.1 Å, and hollows of different stacking aren't told apart. Wavenumbers are with the slab held still, so by the reduced mass the stretch of a bond to one of its atoms is too low, by up to about half where that atom is much the lighter.", "search": "The learned potential PET-MAD relaxed 112 starts, which were made by bringing the free molecule down onto the face, and as that could put its centre on the slab, 72 more that were docked. It then tried 96 changes to the lowest. Another learned potential relaxed 144 more starts. DFT relaxed 4 of the proposed structures.", "known_errors": ["Against 9 binding energies of H, O and small molecules on Ru, Rh and Ir, derived from measurements, the mean absolute error was 0.33 eV (29% of the mean size) in rev-vdW-DF2, 0.49 (43%) in r²SCAN+rVV10, 0.33 (29%) in optB88-vdW and 0.29 (25%) in RPBE. In rev-vdW-DF2, all of them were too strong. RPBE's error is mostly that of NH₃ and two alkanes, which it binds too weakly or not at all. In rev-vdW-DF2, 7 differences between them of over 0.2 eV (0.61 on average) were 25% off, and 100% had the right sign. So rev-vdW-DF2 missed our pass mark (0.2 eV and 25%, with differences under 50% off and 85% right in sign). Trends between faces are barely tested. No measured case had a halogen, a precursor or a large ligand, or was on Mo or a compound.", "A random 75 early fragments were searched again, about three times as hard and from another seed. In rev-vdW-DF2 that found a state over 0.1 eV lower (3% of a mean formation energy) in 6 of them, by at most 0.8 eV. The larger ones among them had had about 50 to 65 starts on PET-MAD, where later ones have 112."], "first_starts_that_became_something_else_on_PET-MAD": {"SiH2OC(CH3)(CHC(CH3)(O))* + H*": 61, "SiHOC(CH3)(CHC(CH3)(O))* + 2 H*": 16, "SiOC(CH3)(CHC(CH3)(O))* + 3 H*": 1, "cyclo[C(CH3)(CHC(CH3)(O))OSi]* + 3 H*": 1}, "adsorption_energy_eV": {"reaction": "SiH3OC(CH3)(CHC(CH3)(O))(g) → SiH3OC(CH3)(CHC(CH3)(O))*", "rev-vdW-DF2": -4.22, "r²SCAN+rVV10": -4.79, "optB88-vdW": -4.04, "RPBE": -2.53, "range": "2.26 eV, 58% of their mean size (0.75 eV without RPBE)", "signs": "agree"}, "formation_energy_eV": {"reaction": "5 CH4(g) + 2 H2O(g) + SiH4(g) → SiH3OC(CH3)(CHC(CH3)(O))* + 9 H2(g)", "rev-vdW-DF2": 0.92, "r²SCAN+rVV10": 1.05, "optB88-vdW": 0.96, "RPBE": 3.67, "range": "2.75 eV, 167% of their mean size (0.13 eV without RPBE)", "signs": "agree"}, "desorption": {"about": "Whole, by detailed balance with an ideal gas, assuming that every collision sticks with no barrier, on 15 sites a nm². It may react sooner. The adsorbate's atoms vibrate harmonically on a rigid slab, with imaginary modes and those under 50 cm⁻¹ raised to that, which understates the entropy of what is loosely bound.", "°C": [200, 300, 400], "rev-vdW-DF2_zero_point_change_on_adsorbing_eV": -0.1, "free_energy_of_adsorption_at_10_Pa_eV": {"rev-vdW-DF2": [-2.74, -2.41, -2.08], "r²SCAN+rVV10": [-3.3, -2.97, -2.64], "optB88-vdW": [-2.55, -2.22, -1.9], "RPBE": [-1.05, -0.72, -0.39]}, "log10_rate_constant_per_s": {"rev-vdW-DF2": [-25.3, -17.4, -11.8], "r²SCAN+rVV10": [-31.3, -22.3, -16.0], "optB88-vdW": [-23.3, -15.7, -10.4], "RPBE": [-7.3, -2.5, 0.8], "range": [24.0, 19.8, 16.8], "range_without_RPBE": [8.0, 6.6, 5.6]}}, "in_rev-vdW-DF2": {"bonded": "C to 2 Mo; O to 1 Mo; C to 1 Mo; Si to 4 Mo; H to 1 Mo (×3)", "bonds_to_the_slab_Å": {"C5–Mo(s)": [2.4, 2.43], "O6–Mo(s)": [1.95], "C7–Mo(s)": [2.34], "Si15–Mo(s)": [2.48, 2.49, 2.67, 3.11], "H16–Mo(s)": [1.85], "H17–Mo(s)": [2.03], "H18–Mo(s)": [1.81]}, "own_bonds_Å": {"C1–C5": 1.51, "C5–O6": 1.4, "C5–C7": 1.46, "C7–C9": 1.4, "C9–C10": 1.49, "C9–O14": 1.38, "O14–Si15": 1.71, "Si15–H16": 1.73, "Si15–H17": 1.63, "Si15–H18": 1.74}, "bader_charge_e": -1.36, "bader_charges_e": {"C1": 0.03, "C5": 0.3, "O6": -1.02, "C7": -0.17, "C9": 0.48, "C10": 0.01, "O14": -1.32, "Si15": 1.75}, "work_function_eV": {"clean": 4.45, "with_it": 4.33}, "d_band_centre_of_the_bonded_atoms_when_clean_eV": -0.17, "largest_move_of_a_slab_atom_Å": 0.21, "wavenumbers_cm-1": "70 87 105 120 173 179 207 212 243 268 278 321 337 370 424 454 468 497 526 558 622 709 730 770 803 832 888 957 982 990 998 1013 1051 1084 1175 1201 1298 1347 1350 1398 1413 1413 1422 1467 1480 1495 1575 2913 2919 2958 2980 3009 3031 3061", "structure_Å": "C1 0.00 0.00 2.56; H2 -0.20 0.93 2.01; H3 1.05 -0.28 2.39; H4 -0.14 0.20 3.64; C5 -0.95 -1.09 2.13; O6 -2.30 -0.72 2.16; C7 -0.58 -2.46 2.51; H8 0.48 -2.59 2.75; C9 -1.38 -3.58 2.68; C10 -2.86 -3.63 2.86; H11 -3.31 -4.39 2.20; H12 -3.05 -3.97 3.90; H13 -3.32 -2.66 2.71; O14 -0.76 -4.81 2.88; Si15 -0.16 -5.31 1.36; H16 1.47 -4.93 1.76; H17 0.15 -6.90 1.31; H18 -1.81 -5.54 0.84; Mo(s) -2.33 -0.68 0.21; Mo(s) -0.41 -2.44 0.18; Mo(s) 0.65 -6.85 -0.66; Mo(s) -1.35 -4.87 -0.78; Mo(s) 1.70 -4.34 0.02"}, "doubts": ["Some of these results are doubtful; see the notes after them."], "notes_on_the_results": {"doubts": ["In DFT 3 of its 4 starts didn't stay whole, and the lowest of those became SiH2OC(CH3)(CHC(CH3)(O))* + H*, so this minimum may be a high and short-lived one, whose energy is no guide to how strongly the face binds it."]}, "run_times": ["a search for a fragment's poses with the learned potential PET-MAD (84 atoms): 1,341 s on 16 vCPUs (Intel Xeon).", "relaxations with a learned potential, and not DFT (84 atoms): 47 s on one shared H100.", "rev-vdW-DF2 relaxation of a slab, 5 runs (66 to 84 atoms): 29 to 560 s each on 16 vCPUs (AMD EPYC, Intel Xeon).", "rev-vdW-DF2 single point on a slab, with a search for lower electronic states, 3 runs (66 to 84 atoms): 16 to 389 s each on 16 vCPUs (AMD EPYC).", "r²SCAN+rVV10 single point on a slab, with a search for lower electronic states, 2 runs (66 to 84 atoms): 117 to 225 s each on 16 vCPUs (AMD EPYC).", "optB88-vdW single point on a slab, with a search for lower electronic states, 2 runs (66 to 84 atoms): 36 to 82 s each on 16 vCPUs (AMD EPYC).", "RPBE single point on a slab, with a search for lower electronic states, 2 runs (66 to 84 atoms): 34 to 42 s each on 16 vCPUs (AMD EPYC).", "rev-vdW-DF2 force constants of an adsorbate by finite differences in the DFT code, 3 runs (84 atoms): 501 to 1,190 s each on 16 vCPUs (AMD EPYC, Intel Xeon)."]}